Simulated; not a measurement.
{"series": "SiCl2OH*, on the clean faces of conductors", "what_changes": "the face", "about": "These values are gathered from the members' own records, and the series may have further members that aren't given here. A pair of members is compared in the methods that have both. The methods disagree on it if two put it in opposite orders, each by more than any stated margin, and it's otherwise too close to tell if one is within that margin. Signs are counted likewise. A percentage is null where the mean size is within the margin. Agreement between methods doesn't show that they're right.", "quantities": [{"quantity": "the energy of H2O(g) + SiH4(g) + 2 HCl(g) → SiCl2OH* + 3.5 H2(g), in eV", "methods_and_checks": ["Plane-wave PAW DFT. rev-vdW-DF2 made the structures and vibrations, from starts that learned potentials proposed, and r²SCAN+rVV10, optB88-vdW and RPBE are single points on those structures. optB88-vdW is close kin to rev-vdW-DF2, so their agreement shows little, and RPBE has no dispersion, so it binds large fragments too weakly. A star marks what is adsorbed. Each fragment is alone in its cell on a clean face, where a film that grows is crowded and rough. Energies are electronic, with no zero-point energy unless they say so. Against 9 binding energies of H, O and small molecules on Ru, Rh and Ir, derived from measurements, the mean absolute error was 0.33 eV (29% of the mean size) in rev-vdW-DF2, 0.49 (43%) in r²SCAN+rVV10, 0.33 (29%) in optB88-vdW and 0.29 (25%) in RPBE. In rev-vdW-DF2, all of them were too strong. RPBE's error is mostly that of NH₃ and two alkanes, which it binds too weakly or not at all. In rev-vdW-DF2, 7 differences between them of over 0.2 eV (0.61 on average) were 25% off, and 100% had the right sign. So rev-vdW-DF2 missed our pass mark (0.2 eV and 25%, with differences under 50% off and 85% right in sign). Trends between faces are barely tested. No measured case had a halogen, a precursor or a large ligand, or was on Mo or a compound."], "members": [{"member": "CsCl-type RuSi(110)", "rev-vdW-DF2": -3.92, "r²SCAN+rVV10": -4.13, "optB88-vdW": -4.0, "RPBE": -2.69}, {"member": "Mo₃Si(110)", "rev-vdW-DF2": -3.73, "r²SCAN+rVV10": -3.79, "optB88-vdW": -3.83, "RPBE": -2.57}, {"member": "Mo₅Si₃(110)", "rev-vdW-DF2": -3.81, "r²SCAN+rVV10": -3.96, "optB88-vdW": -3.92, "RPBE": -2.5}, {"member": "hexagonal MoSi₂(10-11)", "rev-vdW-DF2": -3.64, "r²SCAN+rVV10": -3.83, "optB88-vdW": -3.68, "RPBE": -2.32}, {"member": "tetragonal MoSi₂(110)", "note": "In DFT 2 of its 5 starts didn't stay whole, and the lowest of those became SiClOH* + Cl*, so this minimum may be a high and short-lived one, whose energy is no guide to how strongly the face binds it.", "rev-vdW-DF2": -3.99, "r²SCAN+rVV10": -3.97, "optB88-vdW": -4.04, "RPBE": -2.54}, {"member": "tetragonal MoSi₂(112)", "rev-vdW-DF2": -3.54, "r²SCAN+rVV10": -3.75, "optB88-vdW": -3.6, "RPBE": -2.28}, {"member": "tetragonal WSi₂(112)", "note": "In DFT 1 of its 5 starts didn't stay whole, and the lowest of those became SiCl2* + OH*, so this minimum may be a high and short-lived one, whose energy is no guide to how strongly the face binds it.", "rev-vdW-DF2": -3.61, "r²SCAN+rVV10": -3.86, "optB88-vdW": -3.66, "RPBE": -2.35}], "agreement": {"margin": 0.05, "all methods but RPBE": {"on_each_member's_sign": {"agree": 7, "disagree": 0}, "on_each_pair's_order": {"agree": 15, "disagree": 2, "too_close_to_tell": 4}}, "all methods": {"on_each_member's_sign": {"agree": 7, "disagree": 0}, "on_each_pair's_order": {"agree": 12, "disagree": 3, "too_close_to_tell": 6}}, "r²SCAN+rVV10 against rev-vdW-DF2": {"on_each_member's_sign": {"agree": 7, "disagree": 0}, "on_each_pair's_order": {"agree": 15, "disagree": 2, "too_close_to_tell": 4}, "mean_difference": -0.15, "mean_absolute_difference_as_percent_of_the_mean_size": 4.2, "mean_absolute_difference_in_changes_between_members_as_percent_of_their_mean_size": 54.7}, "optB88-vdW against rev-vdW-DF2": {"on_each_member's_sign": {"agree": 7, "disagree": 0}, "on_each_pair's_order": {"agree": 19, "disagree": 0, "too_close_to_tell": 2}, "mean_difference": -0.07, "mean_absolute_difference_as_percent_of_the_mean_size": 1.9, "mean_absolute_difference_in_changes_between_members_as_percent_of_their_mean_size": 15.9}, "RPBE against rev-vdW-DF2": {"on_each_member's_sign": {"agree": 7, "disagree": 0}, "on_each_pair's_order": {"agree": 15, "disagree": 2, "too_close_to_tell": 4}, "mean_difference": 1.28, "mean_absolute_difference_as_percent_of_the_mean_size": 34.3, "mean_absolute_difference_in_changes_between_members_as_percent_of_their_mean_size": 51.4}}}]}